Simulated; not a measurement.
{"formula": "Dy3CuSiSe7", "space_group": "P6_3", "property": "Bader charges", "method": {"name": "r²SCAN, with Bader's analysis of the density", "program": "our DFT code", "known_error": "In our tests on ten compounds of lanthanides with 4f in the core, our DFT code's charge on the lanthanide was 0.03 to 0.08 e higher than VASP's, and no other element's differed by more."}, "notes": ["Sites are numbered by element in the order of the structure's list, and are given only where an element's atoms differ by 0.05 e or more.", "A Bader charge is not an oxidation state: in a salt it's usually smaller, and in an alloy it also counts how the atoms share the space.", "Our own script averages the atoms' charges, and gives any maximum of the density on a bond between two like atoms of a non-metal or metalloid to those atoms.", "The remaining notes are on the crystal's structure and ground state.", "Dy is calculated as trivalent, with its 4f electrons held in the core, so their moment and levels are left out. Its PAW file is pslibrary's, regenerated with an added f projector that was set by agreement with VASP.", "r²SCAN puts Cu's and Ag's filled d levels too high, so such a compound's gap is typically 0.6 to 1.1 eV too narrow, and can close."], "values": {"mean_charges_e": {"Dy": 1.9, "Cu": 0.27, "Si": 2.24, "Se": -1.17}, "charges_of_unlike_sites_e": {"Se1": -1.24, "Se2": -1.12, "Se3": -1.2}, "mean_basin_volumes_Å3": {"Dy": 16.6, "Cu": 14.1, "Si": 7.8, "Se": 29.1}}, "structure": {"cell": {"a": 10.275, "c": 6.025}, "sites": [["Dy", "6c", 0.135, 0.3566, 0], ["Cu", "2a", 0, 0, 0.4453], ["Si", "2b", "1/3", "2/3", 0.5902], ["Se", "2b", "1/3", "2/3", 0.216], ["Se", "6c", 0.101, 0.2606, 0.4628], ["Se", "6c", 0.1006, 0.5778, 0.7431]], "relaxed_in": "r²SCAN", "starting_structure": "a calculated one from the Materials Project"}, "ground_state": {"method": "r²SCAN", "program": "our DFT code", "energy_above_hull_meV_per_atom": 0, "magnetic_order_without_4f_moments": "none"}, "run_times": {"this_property": ["Our DFT code, r²SCAN single point with Bader charges (24 atoms, 96 k-points): 35 s on 16 vCPUs (AMD EPYC)."]}}